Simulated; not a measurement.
{"formula": "CrPt9Zn2", "space_group": "P4/mmm", "property": "relaxed structure and formation energy", "method": {"name": "r²SCAN", "program": "our DFT code", "known_error": "On magnetic metals in our tests, it missed measured formation enthalpies by 0.08 eV per atom and volumes by 2% on average. Its competing phases and elements may have used any of our builds. Put on one zero, their energies agreed within 0.13 meV per atom in nine of ten, but about one magnetic run in fifty ended in another state."}, "notes": ["A learned potential took the relaxation's first steps, and DFT finished it. No distortion of lower symmetry was looked for, except any that an order of spins or orbitals brings, so the crystal may be unstable against one.", "The values with spin–orbit coupling rest on a further run, with no atom moved and the spins started along c. All the others leave it out. In our tests on six compounds, our DFT code and VASP differed by 0.01 eV per atom on average in the coupling's effect on the formation energy.", "The hull is built from a list of measured and predicted phases of these elements, in the same method. Most of those were relaxed by a learned potential and then loosely by DFT, which in a few left the potential's cell as it was.", "In our tests the cohesive energies of 22 transition metals missed by 0.4 eV per atom on average, and a compound carries its elements' errors in proportion.", "The states at the Fermi level are averaged over about 0.1 eV.", "A label such as Pt1 counts that element's sites, in the structure's order.", "The formation energy is relative to antiferromagnetic bcc Cr, fcc Pt and hcp Zn.", "Our list of phases has no other structure of this formula, so none was compared.", "r²SCAN puts the magnetic metals Cr, Fe and Co too low in energy beside many of their compounds, so one that has been made can seem unstable, most of all where that element is among its competing phases. In our tests, the formation energies of CoSb, Co₂P, Zr₂Co, HfCo₂, FeGe, FeSi and Cr₃Si lay about 0.1 to 0.2 eV per atom above measured ones, but those of Pt's alloys with Cr or Fe (CrPt₃, FePt, FePt₃ and Fe₃Pt) lay about as far below.", "r²SCAN can give a metal moments that are too large, or that the real one lacks, and can choose the wrong order."], "values": {"formation_energy_eV_per_atom": -0.367, "energy_above_hull_meV_per_atom": 0, "cohesive_energy_eV_per_atom": 5.16, "band_gap_eV": 0.0, "states_at_fermi_level_per_eV_per_atom": 0.85, "unenhanced_sommerfeld_coefficient_mJ_per_K2_per_mol_of_atoms": 2.01, "density_g_per_cm3": 18.16, "volume_Å3_per_atom": 14.77, "magnetic_order": "antiferromagnetic", "kind_of_order_is_decided_in_this_method": true, "net_moment_μB_per_formula_unit": 0.0, "formation_energy_with_spin_orbit_eV_per_atom": -0.343, "band_gap_with_spin_orbit_eV": 0.0, "states_at_fermi_level_with_spin_orbit_per_eV_per_atom": 0.91, "dimensions_of_bonding": 3, "is_polar": false, "nearest_neighbours_Å": {"Cr–Pt": 2.73, "Pt–Pt": 2.73, "Pt–Zn": 2.73}, "neighbours": {"Cr": "12 Pt (8 at 2.73 and 4 at 2.76 Å) [cuboctahedron]", "Pt1": "8 Pt at 2.73 Å and 4 Cr at 2.76 Å [cuboctahedron]", "Pt2": "4 Zn at 2.73 Å and 8 Pt (4 at 2.75 and 4 at 2.76 Å) [cuboctahedron]", "Pt3": "8 Pt (4 at 2.75 and 4 at 2.76 Å) and 4 Zn at 2.76 Å [cuboctahedron]", "Pt4": "2 Cr at 2.73 Å, 8 Pt (2 at 2.73 and 6 at 2.76 Å) and 2 Zn at 2.78 Å [cuboctahedron]", "Zn": "12 Pt (4 at 2.73, 4 at 2.76 and 4 at 2.78 Å) [cuboctahedron]"}, "shortest_distances_of_other_pairs_Å": {"Zn–Zn": 3.81, "Cr–Zn": 3.89, "Cr–Cr": 3.91}, "lowest_mixture_of_other_formulas": [{"formula": "CrPt6Zn", "space_group": "P4/mmm", "share_of_atoms": 0.667, "formation_energy_eV_per_atom": -0.361, "structure_is_from": "OQMD"}, {"formula": "Pt3Zn", "space_group": "Pm-3m", "share_of_atoms": 0.333, "formation_energy_eV_per_atom": -0.364, "structure_is_from": "the Materials Project"}], "energy_above_that_mixture_meV_per_atom": -5}, "structure": {"cell": {"a": 3.909, "c": 11.597}, "sites": [["Cr", "1a", 0, 0, 0], ["Pt", "1c", 0.5, 0.5, 0], ["Pt", "2e", 0, 0.5, 0.5], ["Pt", "2h", 0.5, 0.5, 0.3327], ["Pt", "4i", 0, 0.5, 0.1649], ["Zn", "2g", 0, 0, 0.3356]], "relaxed_in": "r²SCAN", "before_relaxation": {"source": "a calculated one from the Alexandria database", "space_group": "P4/mmm", "cell": {"a": 3.921, "c": 11.777}, "sites": [["Cr", "1a", 0, 0, 0], ["Pt", "1c", 0.5, 0.5, 0], ["Pt", "2e", 0, 0.5, 0.5], ["Pt", "2h", 0.5, 0.5, 0.3319], ["Pt", "4i", 0, 0.5, 0.1633], ["Zn", "2g", 0, 0, 0.335]]}}, "run_times": {"relaxation_and_ground_state": ["The learned potential PET-OMat, first guess at the structure, which DFT may not use (12 atoms): 10 s on 4 vCPUs (AMD EPYC).", "Our DFT code, r²SCAN single point, 3 runs (12 atoms): from 15 s (50 k-points, spin-polarised) to 29 s (256 k-points, spin-polarised, light settings) on 4 vCPUs (AMD EPYC), summing to 62 s.", "Our DFT code, r²SCAN single point, 8 runs (spin-polarised): from 13 s (24 atoms, 128 k-points, light settings) to 56 s (24 atoms, 300 k-points) on 16 vCPUs (AMD EPYC), summing to 3.3 min.", "Our DFT code, r²SCAN relaxation, 2 runs (spin-polarised): 18 s (12 atoms, 200 k-points, 6 steps) and 46 s (24 atoms, 120 k-points, 4 steps) on 16 vCPUs (AMD EPYC).", "Our DFT code, r²SCAN single point with band energies (24 atoms, 300 k-points, bands at 120 k-points, spin-polarised): 81 s on 16 vCPUs (AMD EPYC).", "Our DFT code, r²SCAN single point with density of states (24 atoms, 72 k-points, 576-point k-mesh for the density of states, spin-polarised): 56 s on 16 vCPUs (AMD EPYC).", "Our DFT code, r²SCAN+SOC single point with density of states (24 atoms, 72 k-points, 576-point k-mesh for the density of states): 4.8 min on 16 vCPUs (AMD EPYC).", "Together these used 3.1 vCPU-hours."]}}